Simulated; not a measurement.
{"series": "Atoms on a site of Mo, beside F on a site of Te, in monolayer MoTe₂", "what_changes": "what is put in", "about": "These values are gathered from the members' own records, and the series may have further members that aren't given here. A pair of members is compared in the methods that have both. The methods disagree on it if two put it in opposite orders, each by more than any stated margin, and it's otherwise too close to tell if one is within that margin. Signs are counted likewise. A percentage is null where the mean size is within the margin. Agreement between methods doesn't show that they're right.", "quantities": [{"quantity": "the neutral defect's formation energy, with every element from its own phase, in eV", "methods_and_checks": ["Plane-wave DFT, of single defects or pairs in free-standing monolayers, in cells of 72 to 252 sites at Γ, with no spin–orbit coupling. Each charge's lowest shape and spin was searched for, and charged cells are corrected to a lone defect. HSE06, r²SCAN+rVV10 and rev-vdW-DF2 are relaxed on their own lattices. The screened hybrid, whose exact exchange follows the sheet's screening, is a single point on HSE06's structure. X_Y is X on a site of Y, v a vacancy, ad an adatom and i an interstitial. The levels missed their lab check, by about 15% of the gap against 12 that were measured on substrates, and ordered those no better than chance. HSE06's type of doping was right in 24 of 26 cases. No formation energy was checked against a measurement."], "members": [{"member": "V_Mo–F_Te", "note": "Its reservoir is a metal that HSE06 suits poorly.", "HSE06": -2.15, "r²SCAN+rVV10": -2.33, "rev-vdW-DF2": -2.11}, {"member": "Nb_Mo–F_Te", "HSE06": -2.66, "r²SCAN+rVV10": -3.0, "rev-vdW-DF2": -2.72}, {"member": "Re_Mo–F_Te", "note": "Its reservoir is a metal that HSE06 suits poorly.", "HSE06": 0.28, "r²SCAN+rVV10": -0.02, "rev-vdW-DF2": 0.02}], "agreement": {"margin": 0.1, "all methods": {"on_each_member's_sign": {"agree": 2, "disagree": 0, "too_close_to_tell": 1}, "on_each_pair's_order": {"agree": 3, "disagree": 0}}, "r²SCAN+rVV10 against HSE06": {"on_each_member's_sign": {"agree": 2, "disagree": 0, "too_close_to_tell": 1}, "on_each_pair's_order": {"agree": 3, "disagree": 0}, "mean_difference": -0.273, "mean_absolute_difference_as_percent_of_the_mean_size": 16.1, "mean_absolute_difference_in_changes_between_members_as_percent_of_their_mean_size": 5.4}, "rev-vdW-DF2 against HSE06": {"on_each_member's_sign": {"agree": 2, "disagree": 0, "too_close_to_tell": 1}, "on_each_pair's_order": {"agree": 3, "disagree": 0}, "mean_difference": -0.0933, "mean_absolute_difference_as_percent_of_the_mean_size": 7.1, "mean_absolute_difference_in_changes_between_members_as_percent_of_their_mean_size": 10.2}}}, {"quantity": "the (+1/0) level, in eV above the middle of each method's own gap", "methods_and_checks": ["Plane-wave DFT, of single defects or pairs in free-standing monolayers, in cells of 72 to 252 sites at Γ, with no spin–orbit coupling. Each charge's lowest shape and spin was searched for, and charged cells are corrected to a lone defect. HSE06, r²SCAN+rVV10 and rev-vdW-DF2 are relaxed on their own lattices. The screened hybrid, whose exact exchange follows the sheet's screening, is a single point on HSE06's structure. X_Y is X on a site of Y, v a vacancy, ad an adatom and i an interstitial. The levels missed their lab check, by about 15% of the gap against 12 that were measured on substrates, and ordered those no better than chance. HSE06's type of doping was right in 24 of 26 cases. No formation energy was checked against a measurement."], "members": [{"member": "V_Mo–F_Te", "note": "HSE06's gap is 1.57 eV.", "HSE06": -0.83, "screened hybrid": -0.79, "r²SCAN+rVV10": -0.76}, {"member": "Nb_Mo–F_Te", "note": "No such level was found in or near the gap."}, {"member": "Re_Mo–F_Te", "note": "HSE06's gap is 1.57 eV.", "HSE06": -0.19, "screened hybrid": -0.14, "r²SCAN+rVV10": -0.17, "rev-vdW-DF2": -0.27}], "agreement": {"margin": 0.1, "all methods": {"on_each_member's_sign": {"agree": 2, "disagree": 0}, "on_each_pair's_order": {"agree": 1, "disagree": 0}}, "screened hybrid against HSE06": {"on_each_member's_sign": {"agree": 2, "disagree": 0}, "on_each_pair's_order": {"agree": 1, "disagree": 0}, "mean_difference": 0.045, "mean_absolute_difference_as_percent_of_the_mean_size": 8.8, "mean_absolute_difference_in_changes_between_members_as_percent_of_their_mean_size": 1.6}, "r²SCAN+rVV10 against HSE06": {"on_each_member's_sign": {"agree": 2, "disagree": 0}, "on_each_pair's_order": {"agree": 1, "disagree": 0}, "mean_difference": 0.045, "mean_absolute_difference_as_percent_of_the_mean_size": 8.8, "mean_absolute_difference_in_changes_between_members_as_percent_of_their_mean_size": 7.8}}}, {"quantity": "the (0/-1) level, in eV above the middle of each method's own gap", "methods_and_checks": ["Plane-wave DFT, of single defects or pairs in free-standing monolayers, in cells of 72 to 252 sites at Γ, with no spin–orbit coupling. Each charge's lowest shape and spin was searched for, and charged cells are corrected to a lone defect. HSE06, r²SCAN+rVV10 and rev-vdW-DF2 are relaxed on their own lattices. The screened hybrid, whose exact exchange follows the sheet's screening, is a single point on HSE06's structure. X_Y is X on a site of Y, v a vacancy, ad an adatom and i an interstitial. The levels missed their lab check, by about 15% of the gap against 12 that were measured on substrates, and ordered those no better than chance. HSE06's type of doping was right in 24 of 26 cases. No formation energy was checked against a measurement."], "members": [{"member": "V_Mo–F_Te", "note": "HSE06's gap is 1.57 eV. At the charge -1, r²SCAN+rVV10 has another shape or spin than HSE06, and rev-vdW-DF2 starts from that.", "HSE06": 0.37, "screened hybrid": 0.52, "r²SCAN+rVV10": 0.54, "rev-vdW-DF2": 0.73}, {"member": "Nb_Mo–F_Te", "note": "HSE06's gap is 1.57 eV.", "HSE06": 0.48, "screened hybrid": 0.59, "r²SCAN+rVV10": 0.58, "rev-vdW-DF2": 0.67}, {"member": "Re_Mo–F_Te", "note": "HSE06's gap is 1.57 eV.", "HSE06": 0.54, "screened hybrid": 0.68, "r²SCAN+rVV10": 0.65, "rev-vdW-DF2": 0.73}], "agreement": {"margin": 0.1, "all methods": {"on_each_member's_sign": {"agree": 3, "disagree": 0}, "on_each_pair's_order": {"agree": 0, "disagree": 0, "too_close_to_tell": 3}}, "screened hybrid against HSE06": {"on_each_member's_sign": {"agree": 3, "disagree": 0}, "on_each_pair's_order": {"agree": 1, "disagree": 0, "too_close_to_tell": 2}, "mean_difference": 0.133, "mean_absolute_difference_as_percent_of_the_mean_size": 28.8, "mean_absolute_difference_in_changes_between_members_as_percent_of_their_mean_size": 23.5}, "r²SCAN+rVV10 against HSE06": {"on_each_member's_sign": {"agree": 3, "disagree": 0}, "on_each_pair's_order": {"agree": 1, "disagree": 0, "too_close_to_tell": 2}, "mean_difference": 0.127, "mean_absolute_difference_as_percent_of_the_mean_size": 27.3, "mean_absolute_difference_in_changes_between_members_as_percent_of_their_mean_size": 41.2}, "rev-vdW-DF2 against HSE06": {"on_each_member's_sign": {"agree": 3, "disagree": 0}, "on_each_pair's_order": {"agree": 0, "disagree": 0, "too_close_to_tell": 3}, "mean_difference": 0.247, "mean_absolute_difference_as_percent_of_the_mean_size": 53.2, "mean_absolute_difference_in_changes_between_members_as_percent_of_their_mean_size": 100.0}}}]}